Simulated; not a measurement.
{"formula": "La3Mg3PtAu2", "space_group": "P-62m", "property": "Bader charges", "method": {"name": "r²SCAN, with Bader's analysis of the density", "program": "our DFT code", "known_error": "In our tests on over 100 crystals, our DFT code's and VASP's mean charges of an element differed by 0.01 e in the median, and by about 0.3 e at most, in perchlorates, where our DFT code's match a calculation with all the electrons."}, "notes": ["A Bader charge is not an oxidation state: in a salt it's usually smaller, and in an alloy it also counts how the atoms share the space.", "Our own script averages the atoms' charges, and gives any maximum of the density on a bond between two like atoms of a non-metal or metalloid to those atoms.", "Electrons between the atoms, as in an electride, count as an atom's unless the density has a maximum there.", "The values leave out spin–orbit coupling."], "values": {"mean_charges_e": {"La": 1.38, "Mg": 1.31, "Pt": -3.47, "Au": -2.3}, "mean_basin_volumes_Å3": {"La": 24.4, "Mg": 9.0, "Pt": 46.0, "Au": 38.6}}, "structure": {"cell": {"a": 7.813, "c": 4.228}, "sites": [["La", "3f", 0.4093, 0, 0], ["Mg", "3g", 0.7706, 0, 0.5], ["Pt", "1a", 0, 0, 0], ["Au", "2d", "1/3", "2/3", 0.5]], "relaxed_in": "r²SCAN", "starting_structure": "a calculated one from the Open Quantum Materials Database"}, "ground_state": {"method": "r²SCAN", "program": "our DFT code", "energy_above_hull_meV_per_atom": 15, "magnetic_order": "none"}, "run_times": {"this_property": ["Our DFT code, r²SCAN single point with Bader charges (9 atoms, 588 k-points): 48 s on 4 vCPUs (AMD EPYC)."]}}